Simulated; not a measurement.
{"formula": "BaYAuS3", "space_group": "Cmcm", "property": "point defect", "of": {"defect": "S vacancy", "site": ["S", "8f", 0, 0.3651, 0.5483]}, "method": {"name": "r²SCAN supercell at one k-point, searched from several starting structures in PBEsol, corrected for its size, and set against HSE06's band edges", "program": "VASP 6.6.1, with our DFT code for the band edges and the permittivity, and pydefect 0.10.1 for the correction", "known_error": "Seven anion vacancies' levels were 0.6 eV from measured ones on average; formation energies were 0.5 eV off for Schottky and Frenkel pairs, nearly all in halides, and a like calculation of neutral oxygen vacancies was 0.8 eV off."}, "notes": ["The remaining notes are on the crystal's structure and ground state.", "The gap in r²SCAN is typically 20 to 30% too narrow, by our tests."], "caution": "Some of these results are doubtful; see the notes after them.", "structure": {"cell": {"a": 4.102, "b": 13.726, "c": 10.343}, "sites": [["Ba", "4c", 0, 0.2541, 0.25], ["Y", "4a", 0, 0, 0], ["Au", "4c", 0, 0.5402, 0.25], ["S", "4c", 0, 0.9249, 0.25], ["S", "8f", 0, 0.3651, 0.5483]], "relaxed_in": "r²SCAN", "starting_structure": "a calculated one from the Open Quantum Materials Database"}, "values": {"host_band_gap_eV": 2.48, "stable_charges": [2, 0], "further_charges_may_be_stable": true, "transition_levels": [{"charges": "+2/0", "above_valence_band_eV": 0.6, "below_conduction_band_eV": 1.89}], "formation_energy_with_fermi_level_at_valence_band_top_eV": {"+2": 0.4, "+1": 1.15, "0": 1.6}, "formation_energy_with_fermi_level_in_mid_gap_eV": 1.6, "growth_for_these_energies": {"favours_the_defect": "most", "chemical_potentials_from_elements_at_0_K_eV": {"S": -0.64}, "in_equilibrium_with": ["the phases into which the crystal would decompose, in its place", "elemental Au", "solid BaAu₂S₂", "solid BaS from the Materials Project"]}, "opposite_growth": {"chemical_potentials_from_elements_at_0_K_eV": {"S": -0.05}, "in_equilibrium_with": ["the phases into which the crystal would decompose, in its place", "solid BaAu₂S₂", "solid AuS from our own calculations", "solid BaS₃ from the Materials Project"], "adds_to_formation_energy_eV": 0.59}, "capture_of_a_carrier": {"charge_before": 2, "captures": "electron", "zero_phonon_line_eV": 1.74, "relaxation_energy_eV": 1.04, "mean_phonon_energy_meV": 14, "huang_rhys_factor": 73.4, "classical_barrier_to_nonradiative_capture_eV": 0.12, "emission_peak_if_radiative_eV": 0.69, "emission_width_at_300_K_eV": 0.55}}, "ground_state": {"method": "r²SCAN", "program": "our DFT code", "energy_above_hull_meV_per_atom": 72, "magnetic_order": "none"}, "notes_on_the_results": {"notes": ["By its imaginary polar vibration the perfect crystal would distort at 0 K, and these numbers are for the undistorted form.", "Charges from +2 to 0 were calculated, in a supercell of 60 atoms whose images lie 10.3 Å apart. There, at one mean-value k-point, away from Γ, VASP relaxed seven defect structures with PBEsol, and then, with r²SCAN, the best at each charge that the defect held. A relaxation stops, often at its first step in the second functional, once it is predicted to gain under 4 meV more in the first or 8 meV in the second, and that gain is counted. One that runs out of steps may have up to 50 meV left. The size correction (after Kumagai and Oba) uses a static permittivity taken as 14 to 28 by axis. In our DFT code's perturbation theory with r²SCAN a polar vibration is imaginary, at 24i cm⁻¹, so the crystal has no static permittivity of its own, and that vibration is taken as real and very soft. Of two sites it is on the one that is lowest at a charge of +2, by 0.11 eV in PBEsol. Its other charges were started only there, and on another site its levels may differ.", "Aligned by the mean electrostatic potential, HSE06's valence-band top lies 0.40 eV below r²SCAN's, and its conduction-band bottom 0.13 eV above r²SCAN's, whose gap is 1.95 eV with the supercell's settings. These values leave out spin–orbit coupling, which narrows the ground state's gap by 0.02 eV. Unless it is said below, a deep level stays put while those edges move, so its depth changes by that edge's shift.", "The level (+2/0) takes more than one electron at once (negative U), and there the charge +1 lies 0.15 eV higher.", "At a charge of +2, its nearest Au (at first 2.46 Å away) moves about 0.4 Å outwards, and its 2 nearest Y (at first 2.81 Å away) move about 0.3 Å outwards. At a charge of 0, one Au atom nearby moves 1.0 Å towards the site, and then has 3 S at 2.88 to 3.00 Å, 2 Y at 2.93 Å and 2 Ba at 3.34 Å.", "These energies put the crystal 72 meV per atom above its competing phases of other formulas, so it is taken as level with them, which narrows the chemical potentials' range or fixes them.", "At a charge of +2 the defect can capture an electron from the conduction-band bottom, which frees 1.74 eV. The atoms then move, by 11.8 amu^½ Å in mass-weighted distance, and give 1.04 eV to phonons, so the emission peaks at 0.69 eV. Of that relaxation, 0.20 eV is the correction for the cell's size, mostly for the ions' polarisation beyond it. The motion and its forces are only those within the cell. By the forces that set off that motion, the phonons' mean energy is 14 meV, and so the Huang–Rhys factor is 73. That makes the band 0.29 eV wide at half its height in the cold, and 0.55 eV at 300 K. The two states' parabolas cross 0.12 eV up, which is the classical barrier to capture without light. Any error in HSE06's gap passes into these energies. This capture is at the level (+2/+1), 0.75 eV above the valence-band top and 1.74 eV below the conduction-band bottom. That isn't among the levels above, since the state at a charge of +1 misses being stable by 0.15 eV where it comes nearest. In that state, with one unpaired electron, its nearest Au (at first 2.46 Å away) moves about 0.45 Å inwards, and its 2 nearest Y (at first 2.81 Å away) move about 0.15 Å outwards. Stiff modes rule the phonons' mean energy, so the Huang–Rhys factor is a lower bound. In our tests in GaN, this method's emission peaks were 0.15 to 0.9 eV too low.", "No run was made at a negative charge, since the search stops where PBEsol shows no level of the defect's own for more electrons, so such a state isn't ruled out.", "No growth is in equilibrium with so unstable a crystal. Its own atoms' chemical potentials are on average 0.07 eV higher than those that are used, and one element's may be many times that, which would shift the formation energies, but not the levels.", "Only the nearest neighbours are listed, so longer bonds may be left out. HSE06 often makes so wide a gap too narrow, by a few tenths of an eV or, in the widest, by over 2 eV, so levels may lie further from one edge or both than is given, and one just inside the true gap may be missed. The edges' error also passes into the formation energies of charged states, and of those with a shallow or localised carrier."]}, "run_times": {"this_property": ["Our DFT code, r²SCAN single point (12 atoms, 48 k-points): 8 s on 4 vCPUs (AMD EPYC).", "Our DFT code, HSE06 single point with band energies (12 atoms, 48 k-points, bands at 1 k-point): 95 s on 16 vCPUs (AMD EPYC).", "Our DFT code, r²SCAN single point with band energies (12 atoms, 96 k-points, bands at 4 k-points): 12 s on 4 vCPUs (AMD EPYC).", "Our DFT code, r²SCAN DFPT Γ-point phonons, permittivity and Born charges with their ground state (12 atoms, 81 k-points, further k-points of its own for the field's response): 53 s on 16 vCPUs (AMD EPYC).", "Our DFT code, r²SCAN DFPT Γ-point phonons with their ground state (12 atoms, 288 k-points): 2.0 min on 16 vCPUs (AMD EPYC).", "pydefect, finite-size charge corrections, 9 runs: 1 to 3 s each on 4 vCPUs, summing to 17 s.", "Its runs, timed or not, include those on the perfect crystal, and any on an element, but not those behind its hull of competing phases."]}}